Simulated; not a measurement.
{"formula": "TiPt2Au", "space_group": "P4/mmm", "property": "optical response and colour of a metal", "method": {"name": "r²SCAN", "program": "dft", "known_error": "In our tests on 21 metals, its reflectance near 633 nm missed the measured one by 4 percentage points in the median, but by 19 to 28 in copper, TiN and AuAl₂, and in an earlier test by 38 in VN."}, "notes": ["The spectrum is that of independent particles, without local fields or spin–orbit coupling. The free electrons' damping isn't calculated, but taken as 0.1 eV. The transitions between bands are smeared by 0.1 eV, and their lifetimes, which would smooth peaks and dips, are left out.", "A reflectance is a flat surface's at normal incidence, and the colour is that of its mirror reflection in daylight. They and ε are means over polarisations. The film is free-standing and has that mean ε, and the sunlight is AM1.5G. The sphere is far smaller than the wavelength, and a value for a range is a mean over photon energy.", "r²SCAN puts the filled d bands of Au too high, so any transitions from them begin too low, in a true metal by some tenths of an eV.", "The lowest plasmon is taken as the first energy at which ε₁ rises through zero with an ε₂ under 2, or under 5 if that zero is sharp. The strongest peak of energy loss can lie far higher. Over 8 eV ε₁ often grazes zero, so the plasmon can be many eV wide, and another zero could have counted. Its energy hasn't been tested against measurement."], "values": {"unscreened_plasma_energy_of_free_electrons_eV": 4.33, "least_unscreened_plasma_energy_over_polarisations_eV": 3.48, "polarisation_of_plasmon_and_onset": "across c", "lowest_plasmon_eV": 11.39, "interband_onset_eV": null, "reflectance_percent": {"450 nm": 58, "550 nm": 58, "633 nm": 55, "650 nm": 55}, "permittivity_at_633_nm": {"ε1": 14, "ε2": 28}, "interband_ε2": {"0.5 eV": 7.4, "0.75 eV": 9.2, "1 eV": 13, "1.25 eV": 25, "1.5 eV": 31, "2 eV": 28, "3 eV": 40, "5 eV": 7.7}, "colour_CIELAB": {"L*": 80, "a*": 0, "b*": -1, "C*": 1}, "sunlight_absorbed_by_an_opaque_piece_percent": 44, "daylight_through_a_10_nm_film_percent": 13, "width_of_hyperbolic_range_eV": 0.0, "absorption_of_a_small_sphere_in_water_um2_per_um3": {"400 to 700 nm": 6.9, "700 to 1350 nm": 2.7}, "mean_interband_ε2_from_800_to_2500_nm": 17}, "structure": {"cell": {"a": 3.357, "c": 5.66}, "sites": [["Ti", "1a", 0, 0, 0], ["Pt", "2h", 0.5, 0.5, 0.2396], ["Au", "1b", 0, 0, 0.5]], "relaxed_in": "r²SCAN", "starting_structure": "a calculated one from the Alexandria database"}, "ground_state": {"method": "r²SCAN", "program": "dft", "energy_above_hull_meV_per_atom": 65, "magnetic_order": "none"}, "notes_on_the_results": {"notes": ["The free electrons' plasma energy is 4.33 eV (4.7 across c and 3.5 along c). The plasmon is given for light polarised across c, where the crystal conducts best. That polarisation's ε₁ first rises through zero at 0.75 eV, but with an ε₂ of 17 that is too damped to count as a plasmon. The lowest zero that is sharp, or has little loss, is the plasmon at 11.39 eV.", "Up to 8 eV, the mean ε₂ of the transitions between bands has local peaks of 34 at 1.7 eV and 41 at 2.9 eV. For light polarised across c, the ε₂ of the transitions between bands is already over 1 at 0.3 eV, the lowest energy that is looked at, so no onset is given. A clear window, in which it stays under 1 just above the plasmon, is looked for only where the plasmon lies under 5 eV.", "Between 0.5 and 5 eV, a small sphere of it in water absorbs with its most prominent peak at 0.71 eV, where its cross-section for each volume is 3.6 μm² per μm³ and ε is −3.7 + 17i for the polarisation that absorbs most. By 5 eV that cross-section has risen further, to 71. The sphere's plasmon needs ε₁ near −3.5 and a small ε₂.", "From 0.58 eV to 0.74 eV, ε₁ is negative for one polarisation and positive for another, and that is the widest of several such stretches. But to count as hyperbolic it has to be larger in size than ε₂ in both, and no such range is 0.05 eV wide. Within that stretch it comes nearest at 0.64 eV, where ε is −14 + 17i across c and 6.8 + 8.4i along c."]}, "run_times": {"this_property": ["r²SCAN single point with independent-particle optics (4 atoms, 968 k-points, 484-point k-mesh for the optics, 70 bands, k·p interpolation between the k-points): 28 s on 4 vCPUs (Intel Xeon)."]}}